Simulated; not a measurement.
{"material": "amorphous Ge₁₆Se₇₅S₉", "family": "selector and phase-change alloys", "design": {"base": "Se", "second": "Ge", "second_percent": 16, "third": "S", "third_percent": 9, "fourth": null, "fourth_percent": 0}, "nominal_atomic_percent": {"Ge": 16.0, "S": 9.0, "Se": 75.0}, "method": "A learned potential (a NEP) cooled 6 melts of about 100 atoms (starting temperature 1200 K) at 0.7 K/ps, under 0.3 GPa, and another, PET-MAD, annealed them. r²SCAN+rVV10 then relaxed each glass's atoms and volume at 0 K. The melts were cooled under a load, which was chosen to bring six trial glasses near their measured densities. So fast a quench leaves more disorder than a real glass has, and the composition may really crystallise or unmix. VASP then calculated the cells in r²SCAN+rVV10 at one k-point, without spin. A cell counts as relaxed if no force is over 0.15 eV/Å. A learned potential proposes how the ions follow a strain or a field, and directions in which it slides are pinned. That can leave one cell's modulus a fifth too high. The moduli are Voigt's averages, an upper bound. Neighbours are counted within 0.4 Å of the sum of their covalent radii but not across four-membered rings, and their means are over the atoms. The mean bond length averages each kind of bond's median. The formation energy is from the elements' crystals and molecules, whose runs had their own cutoff and k-meshes, with no correction. The electrons' responses are plain r²SCAN's. The spectrum is of independent electrons on a finer mesh, with the empty bands raised by HSE06's shift. Tauc's line is fitted where α is 100,000 to 400,000 per cm. The index is at 1550 nm, from that spectrum alone. The index leaves out the defects' absorption, below the Tauc gap or under 0.25 eV in r²SCAN. A nearly gapless cell's index can be a fifth from the others'.", "check_against_measurements": {"summary": "Against measurements on chalcogenide films and glasses, this method's mean error, and its root-mean-square error in a change, were: density 3% low and 4% (32 cases, and 1 with no value); Young's modulus 14% low and 20% (32 cases); index 7% high and 11% (18 cases); dielectric constant κ 4% high and 24% (8 cases, and 2 with no value); Tauc gap 22% low and 29% (27 cases). Over amorphous materials of all sorts, they were 1% high and 2% for 50 bond lengths, and 1% high and 13% for 53 coordination numbers. Between like materials the Tauc gap did no better than predicting no change. There were too few cases to judge dielectric constant κ. No formation energy or thermal conductivity was compared.", "properties": {"density": {"bar": "met", "least_change_taken_as_resolved": "10%"}, "Young's modulus": {"bar": "missed, with an error in a change of 20%, against a bar of 13% and 44% for predicting no change", "least_change_taken_as_resolved": "22%"}, "refractive index": {"bar": "missed, with an error in a change of 11%, against a bar of 3.5% and 22% for predicting no change", "least_change_taken_as_resolved": "13%"}, "mean bond length": {"bar": "missed, with an error in a change of 2.7% among films, against a bar of 2% and 22% for predicting no change", "least_change_taken_as_resolved": "4%"}, "mean coordination number": {"bar": "missed, with an error in a change of 13% (15% among films), against a bar of 10% and 69% for predicting no change", "least_change_taken_as_resolved": "17%"}}, "failed": {"Tauc gap, between like materials": "an error in a change of 29%, against a bar of 9% and 24% for predicting no change"}}, "remarks": ["Tauc's line is fitted to the cells' mean r²SCAN spectrum of independent electrons, raised by that much, where α is 100,000 to 400,000 cm⁻¹."], "density_g_per_cm3": {"mean": 3.964, "standard_error": 0.032, "cells": 6}, "youngs_modulus_gpa": {"mean": 11.522, "standard_error": 0.796, "cells": 5}, "refractive_index": {"mean": 2.476, "standard_error": 0.034, "cells": 4}, "static_dielectric_constant": {"mean": 8.134, "standard_error": 0.716, "cells": 4}, "tauc_gap_ev": {"mean": 1.705, "standard_error": 0.071, "cells": 4}, "mean_coordination": {"mean": 2.327, "standard_error": 0.007, "cells": 6}, "mean_bond_length_angstrom": {"mean": 2.349, "standard_error": 0.001, "cells": 6}, "formation_energy_ev_per_atom": {"mean": -0.057, "standard_error": 0.003, "cells": 6}, "reuss_lower_bound_on_youngs_modulus_gpa": 9.707, "neighbours": {"Ge": {"S": {"number": 0.635, "median_distance_angstrom": 2.243}, "Se": {"number": 3.365, "median_distance_angstrom": 2.384}}, "S": {"Ge": {"number": 1.13, "median_distance_angstrom": 2.243}, "Se": {"number": 0.87, "median_distance_angstrom": 2.213}}, "Se": {"Ge": {"number": 0.718, "median_distance_angstrom": 2.384}, "S": {"number": 0.104, "median_distance_angstrom": 2.213}, "Se": {"number": 1.187, "median_distance_angstrom": 2.356}}}, "spectrum": {"note": "Near and below the gap it includes the defect states that so fast a quench leaves.", "photon_energy_ev": [0.7, 1.2, 1.7, 2.2, 2.7, 3.2, 3.7, 4.2, 4.7], "epsilon_2": [0.0, 0.001, 0.153, 1.12, 3.545, 5.449, 6.554, 6.34, 5.834]}, "notes_on_the_results": {"remarks": ["Cell 5 gave no elastic constants. They came out unstable, which this method's noise can cause.", "HSE06's highest filled and lowest empty levels at Γ, which may be a defect's, lie 2.10, 1.32, 2.09, 2.03 eV apart in the cells. It puts the six levels on each side of the gap 0.63 eV further apart, on average, than r²SCAN does.", "The cells' own indices are 2.392, 2.560, 2.468, 2.481, and those cells' mean density is 3.990 g/cm³."]}, "run_times": ["melt and quench on a learned NEP in LAMMPS, and an anneal on PET-MAD-S 1.6, 6 runs (100 atoms): 747 to 1,482 s each on 4 vCPUs (AMD EPYC, Intel Xeon).", "r²SCAN+rVV10 relaxation in VASP, 6 runs (100 atoms): 535 to 2,211 s each on 16 vCPUs (AMD EPYC, Intel Xeon).", "r²SCAN response to a field in VASP, 4 runs (100 atoms): 1,246 to 3,327 s each on 16 vCPUs (AMD EPYC, Intel Xeon).", "r²SCAN+rVV10 force constants in VASP, 4 runs (100 atoms): 608 to 1,622 s each on 16 vCPUs (AMD EPYC, Intel Xeon).", "r²SCAN+rVV10 elastic constants in VASP, 5 runs (100 atoms): 969 to 1,358 s each on 16 vCPUs (AMD EPYC, Intel Xeon).", "HSE06 levels in VASP, 4 runs (100 atoms): 164 to 182 s each on 16 vCPUs (AMD EPYC, Intel Xeon).", "r²SCAN optical spectrum in VASP, 4 runs (100 atoms): 470 to 1,127 s each on 16 vCPUs (AMD EPYC, Intel Xeon).", "r²SCAN+rVV10 elastic constants in VASP, with no result: 968 s on 16 vCPUs (AMD EPYC)."]}